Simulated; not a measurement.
{"formula": "RhAsSe", "space_group": "Pca2_1", "property": "band gap", "method": {"name": "HSE06, without phonons or spin–orbit coupling, but for the values that name the coupling", "program": "dft"}, "notes": ["HSE06's band edges were sought on its k-mesh, at points where the ground state's bands lie at or near their edges, and where its own levels pointed to a narrower gap. So a place that symmetry doesn't fix is usually taken from those bands, and is only rough.", "Coordinates of k are in the reciprocal axes of the conventional cell."], "structure": {"cell": {"a": 5.966, "b": 5.99, "c": 5.955}, "sites": [["Rh", "4a", 0.0066, 0.2428, 0], ["As", "4a", 0.1185, 0.1271, 0.3788], ["Se", "4a", 0.1166, 0.6361, 0.1133]], "relaxed_in": "r²SCAN", "starting_structure": "a calculated one from the Open Quantum Materials Database"}, "values": {"band_gap_eV": 1.46, "gap_type": "indirect", "valence_top_at": "near k = (0.4, 0.4, 0)", "conduction_bottom_at": "near k = (0.43, 0.5, 0.42)", "least_direct_gap_eV": 2.01, "least_direct_gap_at": "near k = (0.37, 0.33, 0.15)", "band_gap_with_spin_orbit_eV": 1.43}, "ground_state": {"method": "r²SCAN", "program": "dft", "energy_above_hull_meV_per_atom": 0, "band_gap_eV": 1.04, "magnetic_order": "none"}, "notes_on_the_results": {"notes": ["The gap with spin–orbit coupling is HSE06's, less the 0.03 eV that the coupling takes from the gap in r²SCAN on this structure."], "on_the_method": {"known_error": "In our tests on 13 compounds of Ru, Rh or Os without moments, to which it gave under 2.3 eV, HSE06's gap was always wider than the measured one, by 0.35 eV on average."}}, "run_times": {"this_property": ["HSE06 single point with band energies (12 atoms, 5×5×5 k-mesh, bands at 11 k-points): 2.0 min on 16 vCPUs (AMD EPYC).", "r²SCAN+SOC single point with band energies (12 atoms, 54 k-points, with a search for the band edges over many further k-points): 66 s on 16 vCPUs (AMD EPYC).", "Together these used 50 vCPU-minutes.", "Of these, the runs added for a study of the band edges with spin–orbit coupling (methods run: r²SCAN+SOC) used 18 vCPU-minutes.", "A calculation may also rest on runs that weren't added for it."]}}